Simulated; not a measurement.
{"formula": "YSc5Zn6", "space_group": "Immm", "property": "orbital make-up of the electronic states", "method": {"name": "r²SCAN, with Löwdin's projections of the states", "program": "our DFT code", "known_error": "In our tests on 61 crystals, our DFT code and VASP agreed within 0.05 eV on a centre and 1 point on a share nine times in ten, but another choice of orbitals often changes a share by 10 to 60% of itself, and typically moves a centre by 0.1 eV, or by 0.3 for an early metal's d and 0.7 for a metal's p."}, "notes": ["Our DFT code projects the states on free atoms' orbitals, made orthogonal by Löwdin's method, and our own script averages over energy, so counts and shares are approximate.", "A shell's centre is the mean energy of the middle 80% of its filled states, over all its element's atoms, and its marks are the means around their 10% and 90% points. Its count includes its share of the bonds, so a formally empty shell has one too.", "In our tests against measurement (in arXiv:1505.05245 and arXiv:2007.11150), r²SCAN put the d states of Zn and Cd 1.6 to 3.2 eV too high.", "Energies are from the Fermi level, and states are counted down to −17 eV. A shell may have gaps between its marks, so its centre is a mean and needn't be a level. Weight in a distant band can pull a mark far out, and the centre too.", "Densities of states are of both spins, and are converged to about 5%, except beside narrow peaks and in dips. Those at the Fermi level are averaged over about 0.1 eV, so beside a steep edge they take in its tail.", "The rest of the states lies in shells that aren't named, such as most elements' outer s, or in no orbital, as between the atoms. Most metals' empty p shells aren't projected on, so their neighbours' counts and shares take in part of that weight.", "The d shells of Y and Sc are wide enough to take in part of the neighbours' states, so their weight in the filled states and at the Fermi level can be too high."], "values": {"filled_shells": {"Y 4d": {"electrons_per_atom": 2.8, "centre_eV": -1.85, "lower_mark_eV": -5.0, "upper_mark_eV": -0.3}, "Sc 3d": {"electrons_per_atom": 2.1, "centre_eV": -1.55, "lower_mark_eV": -4.6, "upper_mark_eV": -0.2}, "Zn 3d": {"electrons_per_atom": 9.9, "centre_eV": -7.23, "lower_mark_eV": -7.4, "upper_mark_eV": -7.1}}, "states_at_the_fermi_level_per_eV_per_atom": 0.77, "mean_states_per_eV_per_atom_in_ranges_from_the_fermi_level": {"−1.5 to 0 eV": 0.67, "−0.3 to 0 eV": 0.69, "0 to 0.3 eV": 0.88, "0 to 1.5 eV": 0.82}, "shares_at_the_fermi_level_percent": {"Sc 3d": 66, "Y 4d": 14, "Zn 3d": 1, "the rest": 19}, "states_at_the_fermi_level_per_eV_per_atom_of_its_element": {"Y 4d": 1.25, "Sc 3d": 1.22, "Zn 3d": 0.02}}, "structure": {"cell": {"a": 4.763, "b": 6.752, "c": 14.296}, "sites": [["Y", "2a", 0, 0, 0], ["Sc", "2d", 0.5, 0, 0.5], ["Sc", "4i", 0, 0, 0.3309], ["Sc", "4j", 0.5, 0, 0.1643], ["Zn", "4h", 0, 0.2285, 0.5], ["Zn", "8l", 0, 0.2613, 0.171]], "relaxed_in": "r²SCAN", "starting_structure": "a calculated one from the Alexandria database"}, "ground_state": {"method": "r²SCAN", "program": "our DFT code", "energy_above_hull_meV_per_atom": 11, "magnetic_order": "none"}, "notes_on_the_results": {"notes": ["Within 1.5 eV of the Fermi level the density of states, per eV and atom and averaged over about 0.1 eV, is highest (1.30) at +1.30 eV. Within 1.5 eV of the Fermi level it is lowest (0.25) at +0.75 eV."]}, "run_times": {"this_property": ["Our DFT code, r²SCAN single point with density of states (12 atoms, 8×8×8 k-mesh, 15×15×15 k-mesh for the density of states): 57 s on 16 vCPUs (AMD EPYC)."]}}